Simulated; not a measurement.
{"formula": "Nd5Ge3C", "space_group": "P6_3/mcm", "property": "orbital make-up of the electronic states", "method": {"name": "r²SCAN, with Löwdin's projections of the states", "program": "our DFT code", "known_error": "In our tests on 61 crystals, our DFT code and VASP agreed within 0.05 eV on a centre and 1 point on a share nine times in ten, but another choice of orbitals often changes a share by 10 to 60% of itself, and typically moves a centre by 0.1 eV, or by 0.3 for an early metal's d and 0.7 for a metal's p."}, "notes": ["Our DFT code projects the states on free atoms' orbitals, made orthogonal by Löwdin's method, and our own script averages over energy, so counts and shares are approximate.", "A shell's centre is the mean energy of the middle 80% of its filled states, over all its element's atoms, and its marks are the means around their 10% and 90% points. Its count includes its share of the bonds, so a formally empty shell has one too.", "Energies are from the Fermi level, and states are counted down to −17 eV. A shell may have gaps between its marks, so its centre is a mean and needn't be a level. Weight in a distant band can pull a mark far out, and the centre too.", "Densities of states are of both spins, and are converged to about 5%, except beside narrow peaks and in dips. Those at the Fermi level are averaged over about 0.1 eV, so beside a steep edge they take in its tail.", "The rest of the states lies in shells that aren't named, such as most elements' outer s, or in no orbital, as between the atoms. Most metals' empty p shells aren't projected on, so their neighbours' counts and shares take in part of that weight.", "The d shell of Nd is wide enough to take in part of the neighbours' states, so its weight in the filled states and at the Fermi level can be too high.", "The remaining notes are on the crystal's structure and ground state.", "Nd is calculated as trivalent, with its 4f electrons held in the core, so their moment and levels are left out. Its PAW file is pslibrary's, regenerated with an added f projector that was set by agreement with VASP."], "values": {"filled_shells": {"Nd 5d": {"electrons_per_atom": 2.0, "centre_eV": null, "lower_mark_eV": null, "upper_mark_eV": -0.3}, "Ge 4s": {"electrons_per_atom": 1.4, "centre_eV": -7.64, "lower_mark_eV": -8.1, "upper_mark_eV": -6.4}, "Ge 4p": {"electrons_per_atom": 3.1, "centre_eV": -1.4, "lower_mark_eV": -2.7, "upper_mark_eV": -0.3}, "C 2p": {"electrons_per_atom": 3.1, "centre_eV": -1.39, "lower_mark_eV": -2.5, "upper_mark_eV": -0.4}}, "states_at_the_fermi_level_per_eV_per_atom": 0.93, "mean_states_per_eV_per_atom_in_ranges_from_the_fermi_level": {"−1.5 to 0 eV": 0.93, "−0.3 to 0 eV": 0.81, "0 to 0.3 eV": 0.39, "0 to 1.5 eV": 0.5}, "shares_at_the_fermi_level_percent": {"Nd 5d": 51, "Ge 4p": 34, "C 2p": 11, "the rest": 4}, "states_at_the_fermi_level_per_eV_per_atom_of_its_element": {"Nd 5d": 0.85, "Ge 4s": 0.007, "Ge 4p": 0.95, "C 2p": 0.95}}, "structure": {"cell": {"a": 8.811, "c": 6.826}, "sites": [["Nd", "4d", "1/3", "2/3", 0], ["Nd", "6g", 0.2217, 0, 0.25], ["Ge", "6g", 0.5878, 0, 0.25], ["C", "2b", 0, 0, 0]], "relaxed_in": "r²SCAN", "starting_structure": "a calculated one from the Materials Project"}, "ground_state": {"method": "r²SCAN", "program": "our DFT code", "energy_above_hull_meV_per_atom": 86, "magnetic_order_without_4f_moments": "none"}, "notes_on_the_results": {"notes": ["Part of Nd 5d lies far down, among the s bands, which pull its lower mark down to −6.6 eV, and can pull its centre too, which comes out at −1.83 eV, so neither is given as a value.", "Within 1.5 eV of the Fermi level the density of states, per eV and atom and averaged over about 0.1 eV, is highest (1.48) at −1.45 eV. It stays above half of that from −1.98 to −1.18 eV, which reaches beyond those 1.5 eV. Within 1.5 eV of the Fermi level it is lowest (0.15) at +0.25 eV."]}, "run_times": {"this_property": ["Our DFT code, r²SCAN single point with density of states (18 atoms, 5×5×5 k-mesh, 810-point k-mesh for the density of states): 46 s on 16 vCPUs (AMD EPYC)."]}}